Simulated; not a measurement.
{"formula": "TiNb3O6", "space_group": "R-3", "property": "core-level binding energy in X-ray photoemission", "of": {"line": "Nb 3d5/2"}, "method": {"name": "HSE06 without the valence electrons' spin–orbit coupling, with a core electron taken out of one atom in a supercell of 80 atoms, and the valence electrons relaxed (ΔSCF)", "program": "dft", "known_error": "In our tests without moments, this calculation in HSE06 put 15 measured lines of elements past Ti too low by 0.4 to 2.8 eV, so only differences between one element's crystals should be set against measurements."}, "notes": ["The hole leaves the supercell charged. The DFT code adds 0.22 eV for its periodic images, with the electrons' permittivity of 8.6 to 9.7 that it gives in r²SCAN.", "Counted from the valence band's top, an energy tells as much of that top as of the atom's charge, and a spectrum that is counted from the Fermi level would lie higher.", "The energies are the calculation's own, with no measured line to set their scale. In the supercell, the DFT code's search for a lower state of the electrons was off. Satellites, vibrations and surfaces are left out.", "The remaining notes are on the crystal's structure and ground state.", "In our tests on oxides, the gap in r²SCAN with a U missed measured ones by 0.5 eV on average, and was about as often too wide as too narrow."], "values": {"binding_energy_from_the_valence_band_top_eV": 202.61, "counted_from": "the valence band's top"}, "structure": {"cell": {"a": 7.934, "c": 14.419}, "sites": [["Ti", "6c", 0, 0, 0.2265], ["Nb", "18f", 0.0213, 0.2168, 0.4223], ["O", "18f", 0.027, 0.2062, 0.6733], ["O", "18f", 0.0771, 0.2376, 0.1665]], "relaxed_in": "r²SCAN+U (U = 1.4 eV on Ti)", "starting_structure": "a calculated one from the Materials Project"}, "ground_state": {"method": "r²SCAN+U", "program": "dft", "energy_above_hull_meV_per_atom": 0, "magnetic_order": "none"}, "notes_on_the_results": {"notes": ["The same calculation in plain r²SCAN gives 204.21 eV. Part of that difference is the core's own, and alike in all of the element's crystals."]}, "run_times": {"this_property": ["HSE06 single point (20 atoms, 32 k-points): 22 s on 16 vCPUs (AMD EPYC).", "r²SCAN DFPT permittivity and Born charges with their ground state (20 atoms, 162 k-points, 162-point k-mesh for the density and further k-points of its own for the field's response): 22 s on 16 vCPUs (AMD EPYC).", "pydefect, image-charge correction: 2 s on 4 vCPUs (AMD EPYC).", "HSE06 ΔSCF core-level binding energy from a ground state and a spin-polarised core-hole run (80 atoms, 2×2×2 k-mesh): 58 min on 32 vCPUs (Intel Xeon).", "r²SCAN+U single point (20 atoms, 32 k-points): 8 s on 4 vCPUs (AMD EPYC).", "r²SCAN single point (20 atoms, 32 k-points): 8 s on 4 vCPUs (AMD EPYC).", "r²SCAN ΔSCF core-level binding energy from a ground state and a spin-polarised core-hole run (80 atoms, 2×2×2 k-mesh): 2.0 min on 16 vCPUs (AMD EPYC).", "Together these used 32 vCPU-hours."]}}